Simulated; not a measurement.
{"formula": "Lu2Mo3O12", "space_group": "P-42_1m", "property": "band gap under pressure", "method": {"name": "r²SCAN, from cells of slightly less and more volume with the shape and atoms relaxed, at 0 K", "program": "dft", "known_error": "In our tests of r²SCAN on nine mostly stiff crystals without moments, the gap's dE/d ln V was on average 1.0 eV from the measured one and its dE/dP 7 meV per GPa, though a soft crystal's error per GPa can be many times that."}, "notes": ["The remaining notes are on the crystal's structure and ground state.", "In a wide-gap oxide of Ti, V, Nb, Ta, Mo or W, the gap in r²SCAN is typically 0 to 15% below the measured edge of absorption, by our tests."], "caution": "Some of these results are doubtful; see the notes after them.", "values": {"gap_slope_with_pressure_meV_per_GPa": 2.9, "gap_slope_with_log_volume_eV": -0.21, "least_direct_gap_slope_with_log_volume_eV": -0.36, "hydrostatic_bulk_modulus_GPa": 71.7}, "structure": {"cell": {"a": 7.267, "c": 10.44}, "sites": [["Lu", "4e", 0.1851, 0.6851, 0.2613], ["Mo", "2a", 0, 0, 0], ["Mo", "4e", 0.2058, 0.7058, 0.6443], ["O", "4e", 0.1932, 0.6932, 0.4768], ["O", "4e", 0.3746, 0.8746, 0.691], ["O", "8f", 0.0082, 0.2244, 0.7046], ["O", "8f", 0.0404, 0.8069, 0.098]], "relaxed_in": "r²SCAN", "starting_structure": "a guess, made by putting other elements into another crystal's structure, and relaxing or resizing it with learned potentials"}, "ground_state": {"method": "r²SCAN", "program": "dft", "energy_above_hull_meV_per_atom": 13, "band_gap_eV": 3.92, "magnetic_order": "none"}, "notes_on_the_results": {"notes": ["With 2% less and more volume (steps of 0.02 in ln V), and the shape and atoms relaxed, the pressure changes by +1.47 and −1.40 GPa, which is a bulk modulus of 71.7 GPa. Each 1% of volume changes a by 0.32% and c by 0.35%.", "The r²SCAN gap changes by +3 meV when squeezed and by −5 meV when stretched, so dE/d ln V is −0.21 eV and dE/dP is 2.9 meV per GPa.", "The least direct gap changes by +6 meV when squeezed and by −8 meV when stretched, so its dE/d ln V is −0.36 eV and its dE/dP is 5.1 meV per GPa.", "A slope of under 1 eV in the volume is within the method's error, so even its sign is unsure.", "The remaining notes are on the crystal's structure and ground state.", "The crystal lies 13 meV per atom above another structure of this formula, one from the Materials Project in space group Pbcn."]}, "run_times": {"this_property": ["r²SCAN relaxation in a fixed cell, 7 runs (34 atoms, 72 k-points): from 17 s (3 steps) to 73 s (5 steps) on 16 vCPUs, summing to 4.1 min.", "r²SCAN single point with band energies, 3 runs (34 atoms, 36 k-points, bands at 23 k-points): 23 to 32 s each on 16 vCPUs (Intel Xeon), summing to 84 s.", "Together these used 88 vCPU-minutes."]}}